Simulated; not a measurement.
{"material": "amorphous SiO₂/largely crystalline HfO₂ with an oxide layer of 75% Pb and 25% Ta", "family": "dipole layers between amorphous silica and largely crystalline hafnia", "design": {"dopant": "Pb", "codopant": "Ta", "share": 25}, "added_cations_1e14_per_cm2": {"Pb": 5.44, "Ta": 1.81}, "method": "Learned potentials made this structure. NEP89 quenched the two films, and PET-MAD relaxed them, and then, with every mass set to 25 u, melted the middle of the stack at 5000 K, held it at 3200 K for 4.5 ps, cooled it to 1400 K in 9 ps and then to 100 K, and relaxed it. r²SCAN at 500 eV (PAW, Γ point, dipole correction) then relaxed it for up to 12 steps, towards 0.12 eV/Å. Atoms tagged 0 stayed where the potentials put them, and those tagged 2 moved as one body. The undoped stacks' and crystalline oxides' values were calculated beforehand in the DFT code, with the same PAW files. A threshold shift is the vacuum step of a blank, which is the same stack with a layer of HfO₂, less this stack's.", "check_against_measurements": "This method missed its check: for six elements, differences between mean shifts were 0.32 V off, where 0.25 was allowed and predicting no change gives 0.44. That supports a large change's direction, and not its size. The other quantities are unchecked. No measured shift was compared for Pb.", "limits": "There is no silicon channel, gate metal or fixed charge, and the layer was put at the interface by hand. The potentials have no explicit long-range electrostatics. PET-MAD's energies favour large dipoles more than r²SCAN's do, so it probably exaggerates differences between layers. The slab's free faces can set its gap. The melt's height is fixed by an assumed volume for each oxide, which the added thickness mostly repeats.", "note": "This is one small glass. Its step scatters from glass to glass by 0.6 to 1.2 V, depending on the layer, so only the mean of many is a prediction. A state's shares are as the DFT code divides it among the atoms, and another division would give other shares.", "zero_of_the_shifts": "The blank only adds HfO₂ to HfO₂, which should shift nothing, yet its vacuum step lies 0.26 ± 0.05 V from that of the stack with no layer, for an unknown cause. So the zero of these shifts is unsure by about that much, and those from the blank were mostly more negative than the measured ones.", "threshold_shift_of_all_cells_V": {"mean": -0.718, "standard_error": 0.073, "cells": 128, "mean_from_the_stack_with_no_layer": -0.453}, "r2SCAN": {"vacuum_step_hafnia_less_silica_eV": -1.298, "slab_gap_eV": 3.253, "highest_filled_state_shares": {"O": 0.75, "Si": 0.03, "Hf": 0.01, "Ta": 0.0, "Pb": 0.2}, "lowest_empty_state_shares": {"O": 0.34, "Si": 0.01, "Hf": 0.01, "Ta": 0.02, "Pb": 0.62}, "threshold_shift_V": -0.29, "largest_force_left_eV_per_angstrom": 0.248, "dopants": {"Pb": {"effective_coordination_number": 3.13, "oxygen_bond_angstrom": 2.311, "share_of_its_oxygens_on_Si": 0.4, "share_of_its_oxygens_on_Hf": 0.47}, "Ta": {"effective_coordination_number": 5.4, "oxygen_bond_angstrom": 1.968, "share_of_its_oxygens_on_Si": 0.0, "share_of_its_oxygens_on_Hf": 0.75}}, "Si_O_Si_bridges": 45, "oxygens_on_one_Si": 6, "O_O_bonds": 0}, "structure_from_the_learned_potentials": {"cell_angstrom": [10.5, 10.5, 30.0], "elements": "O Si O O Si O O O O O O O Si Si O O Si Si O O Si O O O O O O Si Si O Si Si O Si Si Si O Si O O O Si Si O O O O O Si Si O O Si Si O O O O O O Si O O O O Si O O O O Si O O O O Hf O O Hf O O O O O O O Hf O O O O O O Hf O O O O Hf O O O Hf Hf O O Hf Hf O O O O O O O O Hf O Hf O Hf Hf O Hf O Hf O Hf O Hf Hf O Hf O O Hf O Hf Hf O O Hf O Hf O O O Ta O O Ta Pb O Pb Pb O Pb O Pb Pb O O O", "tags": "1110101000100111000001001001111110110001010111110001001000010100101100101222221122111122212121221122121111222111111212221222212121112121222112111111111111111111111", "positions_angstrom": [[5.596, 7.899, 12.288], [1.201, 7.006, 14.229], [2.107, 2.868, 9.886], [10.174, 3.996, 5.414], [6.601, 1.261, 11.879], [6.128, 1.006, 5.892], [5.825, 1.39, 10.45], [4.032, 7.667, 8.516], [0.287, 7.834, 7.73], [8.171, 8.088, 8.08], [5.818, 0.055, 12.622], [9.475, 1.37, 5.805], [5.433, 10.312, 6.786], [3.126, 4.134, 9.733], [9.43, 9.282, 10.048], [10.078, 9.158, 12.533], [9.619, 8.668, 8.48], [2.504, 10.096, 7.048], [2.319, 4.42, 5.793], [2.261, 8.677, 6.246], [0.765, 8.012, 6.186], [6.797, 6.996, 10.089], [1.303, 0.606, 6.675], [10.314, 9.224, 5.575], [8.117, 7.266, 12.276], [5.412, 8.695, 6.469], [7.575, 3.194, 5.716], [1.68, 6.637, 11.243], [4.838, 9.336, 12.145], [4.495, 3.951, 10.622], [6.683, 6.86, 11.687], [9.105, 0.402, 10.409], [10.21, 3.933, 9.973], [4.936, 7.294, 7.211], [5.279, 4.021, 12.075], [0.664, 2.793, 10.689], [6.409, 2.52, 8.018], [6.594, 1.3, 9.08], [6.242, 6.45, 7.658], [2.322, 5.426, 10.383], [8.523, 5.543, 8.638], [9.678, 7.612, 12.395], [10.264, 0.127, 6.459], [8.173, 1.14, 9.313], [0.927, 2.969, 12.252], [2.035, 6.54, 12.848], [6.256, 5.35, 12.084], [3.578, 9.417, 13.136], [9.132, 2.937, 6.123], [0.816, 5.0, 6.046], [6.099, 10.469, 8.269], [2.266, 8.005, 10.555], [6.217, 2.586, 6.393], [9.75, 4.507, 8.512], [0.053, 6.824, 11.213], [9.269, 3.171, 7.727], [0.504, 5.069, 7.644], [4.152, 6.164, 6.335], [0.719, 6.55, 5.482], [4.363, 9.452, 10.577], [3.755, 4.588, 6.565], [4.254, 4.127, 13.297], [2.544, 9.824, 8.64], [3.454, 4.271, 8.129], [10.105, 6.946, 13.83], [7.463, 6.754, 8.651], [6.342, 2.777, 12.414], [8.155, 0.728, 11.743], [3.888, 0.28, 6.645], [4.923, 3.544, 6.067], [3.337, 8.72, 9.551], [9.679, 10.195, 7.922], [8.354, 5.001, 15.77], [2.774, 2.289, 22.566], [0.048, 2.281, 22.76], [4.178, 7.53, 23.056], [2.806, 0.532, 24.517], [8.058, 0.533, 24.517], [10.438, 4.004, 19.271], [8.975, 2.332, 18.927], [0.042, 5.777, 22.765], [8.052, 4.032, 24.531], [10.072, 7.565, 17.135], [1.394, 0.51, 20.712], [3.742, 2.084, 18.71], [6.628, 4.09, 20.653], [9.425, 4.028, 23.056], [2.802, 4.029, 24.526], [0.367, 0.526, 24.575], [9.01, 9.264, 18.935], [2.766, 5.775, 22.569], [6.339, 9.166, 18.92], [8.015, 5.775, 22.57], [7.771, 5.774, 20.405], [8.025, 2.291, 22.57], [0.049, 9.276, 22.757], [0.966, 2.153, 19.019], [3.908, 7.551, 20.981], [1.516, 2.28, 24.148], [8.055, 7.528, 24.521], [9.088, 5.711, 18.833], [5.614, 7.535, 24.586], [5.142, 7.526, 19.393], [10.412, 7.515, 19.216], [3.839, 5.911, 19.003], [9.153, 4.047, 20.902], [4.178, 4.032, 23.055], [6.767, 2.283, 24.153], [5.295, 9.28, 22.764], [3.297, 1.58, 15.422], [9.219, 0.522, 20.816], [3.923, 3.967, 20.812], [9.161, 7.5, 20.859], [6.228, 2.336, 18.892], [1.226, 5.815, 15.333], [0.364, 7.529, 24.581], [5.132, 4.164, 19.147], [5.618, 0.532, 24.578], [9.43, 7.526, 23.053], [5.611, 4.032, 24.585], [7.711, 9.248, 20.47], [4.184, 0.533, 23.052], [2.803, 7.528, 24.523], [6.762, 5.781, 24.156], [5.299, 2.284, 22.763], [7.649, 2.331, 20.44], [5.291, 5.783, 22.77], [2.495, 9.279, 20.464], [2.772, 9.279, 22.568], [2.473, 5.776, 20.439], [10.01, 5.65, 16.488], [4.669, 4.029, 17.144], [1.515, 9.276, 24.148], [6.092, 2.616, 15.496], [8.024, 9.279, 22.569], [2.555, 2.225, 20.393], [0.361, 4.027, 24.582], [9.435, 0.528, 23.051], [6.765, 9.28, 24.15], [3.924, 0.541, 20.882], [1.405, 7.532, 20.663], [1.511, 5.776, 24.152], [6.662, 0.518, 20.644], [5.174, 0.433, 19.185], [10.449, 3.863, 17.194], [1.604, 8.489, 14.703], [10.083, 0.502, 17.3], [4.656, 2.145, 16.577], [6.623, 7.497, 20.8], [0.988, 9.353, 18.975], [10.438, 0.51, 19.229], [3.467, 9.564, 15.429], [5.263, 0.46, 17.133], [1.369, 10.325, 12.6], [8.779, 9.291, 16.672], [3.835, 9.196, 18.964], [6.099, 4.877, 15.336], [6.325, 5.864, 18.862], [2.205, 3.597, 14.049], [8.764, 2.44, 16.63], [1.046, 5.783, 18.886], [0.014, 1.245, 10.516], [1.438, 3.993, 20.654]]}, "structure_after_r2SCAN": {"cell_angstrom": [10.5, 10.5, 30.0], "elements": "O Si O O Si O O O O O O O Si Si O O Si Si O O Si O O O O O O Si Si O Si Si O Si Si Si O Si O O O Si Si O O O O O Si Si O O Si Si O O O O O O Si O O O O Si O O O O Si O O O O Hf O O Hf O O O O O O O Hf O O O O O O Hf O O O O Hf O O O Hf Hf O O Hf Hf O O O O O O O O Hf O Hf O Hf Hf O Hf O Hf O Hf O Hf Hf O Hf O O Hf O Hf Hf O O Hf O Hf O O O Ta O O Ta Pb O Pb Pb O Pb O Pb Pb O O O", "tags": "1110101000100111000001001001111110110001010111110001001000010100101100101222221122111122212121221122121111222111111212221222212121112121222112111111111111111111111", "positions_angstrom": [[5.736, 7.829, 12.321], [1.399, 6.359, 14.045], [2.055, 2.761, 9.821], [10.174, 3.996, 5.414], [6.541, 1.122, 11.9], [6.128, 1.006, 5.892], [5.81, 1.301, 10.449], [4.032, 7.667, 8.516], [0.287, 7.834, 7.73], [8.171, 8.088, 8.08], [5.654, -0.03, 12.605], [9.475, 1.37, 5.805], [5.433, 10.312, 6.786], [3.095, 4.005, 9.68], [9.462, 9.273, 10.066], [10.122, 8.679, 12.749], [9.619, 8.668, 8.48], [2.504, 10.096, 7.048], [2.319, 4.42, 5.793], [2.261, 8.677, 6.246], [0.765, 8.012, 6.186], [6.869, 6.976, 10.121], [1.303, 0.606, 6.675], [10.314, 9.224, 5.575], [8.16, 6.851, 12.379], [5.412, 8.695, 6.469], [7.575, 3.194, 5.716], [1.667, 6.504, 11.069], [4.804, 9.152, 12.176], [4.448, 3.768, 10.564], [6.717, 6.712, 11.695], [9.093, 0.377, 10.442], [10.194, 3.918, 9.96], [4.936, 7.294, 7.211], [5.22, 3.9, 12.0], [0.643, 2.78, 10.688], [6.409, 2.52, 8.018], [6.594, 1.3, 9.08], [6.242, 6.45, 7.658], [2.326, 5.331, 10.218], [8.523, 5.543, 8.638], [9.733, 7.155, 12.45], [10.264, 0.127, 6.459], [8.167, 1.14, 9.353], [0.979, 3.156, 12.201], [2.175, 6.389, 12.614], [6.157, 5.233, 11.964], [3.589, 9.002, 13.22], [9.132, 2.937, 6.123], [0.816, 5.0, 6.046], [6.099, 10.469, 8.269], [2.143, 7.907, 10.408], [6.217, 2.586, 6.393], [9.75, 4.507, 8.512], [0.037, 6.572, 11.133], [9.269, 3.171, 7.727], [0.504, 5.069, 7.644], [4.152, 6.164, 6.335], [0.719, 6.55, 5.482], [4.285, 9.297, 10.638], [3.755, 4.588, 6.565], [4.213, 3.964, 13.228], [2.544, 9.824, 8.64], [3.454, 4.271, 8.129], [10.278, 6.294, 13.758], [7.463, 6.754, 8.651], [6.323, 2.682, 12.38], [8.087, 0.572, 11.77], [3.888, 0.28, 6.645], [4.923, 3.544, 6.067], [3.272, 8.675, 9.537], [9.679, 10.195, 7.922], [9.115, 3.629, 15.686], [4.097, 1.113, 22.18], [1.372, 1.105, 22.375], [5.501, 6.354, 22.67], [4.13, -0.644, 24.131], [9.381, -0.643, 24.132], [11.756, 2.813, 18.876], [10.313, 1.102, 18.554], [1.365, 4.601, 22.379], [9.375, 2.856, 24.146], [11.028, 6.391, 16.884], [2.689, -0.667, 20.293], [5.062, 0.93, 18.376], [7.941, 2.902, 20.297], [10.748, 2.852, 22.67], [4.125, 2.853, 24.141], [1.691, -0.65, 24.19], [10.372, 8.233, 18.62], [4.089, 4.599, 22.183], [7.672, 8.008, 18.521], [9.339, 4.599, 22.185], [9.052, 4.588, 20.05], [9.348, 1.115, 22.185], [1.372, 8.1, 22.371], [2.309, 1.016, 18.61], [5.226, 6.392, 20.59], [2.839, 1.104, 23.763], [9.378, 6.352, 24.136], [10.305, 4.433, 18.44], [6.937, 6.359, 24.2], [6.463, 6.359, 19.009], [11.724, 6.416, 18.842], [5.136, 4.74, 18.636], [10.482, 2.86, 20.51], [5.501, 2.856, 22.67], [8.09, 1.107, 23.767], [6.618, 8.104, 22.378], [4.083, 0.438, 15.477], [10.539, -0.593, 20.467], [5.236, 2.787, 20.44], [10.467, 6.315, 20.444], [7.584, 1.157, 18.504], [1.671, 4.978, 14.861], [1.687, 6.353, 24.195], [6.448, 2.985, 18.792], [6.941, -0.644, 24.193], [10.753, 6.35, 22.667], [6.934, 2.856, 24.199], [9.022, 8.1, 20.094], [5.507, -0.643, 22.666], [4.126, 6.352, 24.138], [8.085, 4.605, 23.77], [6.622, 1.108, 22.377], [8.979, 1.141, 20.075], [6.615, 4.607, 22.384], [3.828, 8.114, 20.072], [4.096, 8.103, 22.182], [3.764, 4.626, 20.06], [10.716, 4.466, 16.331], [5.92, 2.847, 16.819], [2.838, 8.1, 23.762], [6.85, 1.454, 14.858], [9.348, 8.103, 22.183], [3.855, 1.068, 20.026], [1.684, 2.851, 24.196], [10.758, -0.648, 22.665], [8.088, 8.104, 23.764], [5.236, -0.64, 20.489], [2.719, 6.398, 20.292], [2.834, 4.6, 23.767], [7.964, -0.652, 20.271], [6.492, -0.73, 18.788], [11.574, 2.74, 16.749], [1.673, 7.804, 14.787], [11.467, -0.627, 16.89], [5.684, 0.976, 16.228], [7.933, 6.337, 20.417], [2.346, 8.178, 18.526], [11.746, -0.647, 18.833], [3.904, 8.66, 15.528], [6.412, -0.678, 16.718], [1.377, 9.755, 13.357], [10.028, 8.225, 16.235], [5.158, 8.027, 18.567], [6.994, 3.705, 14.901], [7.626, 4.687, 18.505], [2.423, 2.922, 13.87], [9.886, 1.233, 16.305], [2.285, 4.641, 18.551], [-0.055, 1.271, 10.631], [2.749, 2.832, 20.268]]}, "run_times": ["melt and quench of 2 cells with the learned potential PET-MAD, 64 runs (163 atoms): 2,686 to 6,185 s each on 4 vCPUs (AMD EPYC).", "r²SCAN relaxation, 128 runs (163 atoms): 104 to 767 s each on 16 vCPUs (AMD EPYC, Intel Xeon).", "HSE06 single point, 4 runs (163 atoms): 394 to 766 s each on 16 vCPUs (AMD EPYC, Intel Xeon)."]}